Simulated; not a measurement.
{"formula": "K2NaCdI6", "space_group": "P1", "property": "relaxed structure and formation energy", "method": {"name": "r²SCAN+rVV10", "program": "our DFT code"}, "notes": ["The values with spin–orbit coupling rest on a further run, with no atom moved. All the others leave it out. In our tests on six compounds, our DFT code and VASP differed by 0.01 eV per atom on average in the coupling's effect on the formation energy.", "The hull is built from a list of measured and predicted phases of these elements, in the same method. Most of those were relaxed by a learned potential and then loosely by DFT, which in a few left the potential's cell as it was.", "The states at the Fermi level are averaged over about 0.1 eV.", "A label such as K1 counts that element's sites, in the structure's order.", "The formation energy is relative to bcc K, bcc Na, hcp Cd and solid I₂.", "Our list of phases has no other structure of this formula, so none was compared."], "caution": "Some of these results are doubtful; see the notes after them.", "values": {"formation_energy_eV_per_atom": -1.122, "energy_above_hull_meV_per_atom": 67, "cohesive_energy_eV_per_atom": 2.43, "band_gap_eV": 0.0, "states_at_fermi_level_per_eV_per_atom": 0.05, "unenhanced_sommerfeld_coefficient_mJ_per_K2_per_mol_of_atoms": 0.12, "density_g_per_cm3": 4.1, "volume_Å3_per_atom": 39.51, "magnetic_order": "none", "formation_energy_with_spin_orbit_eV_per_atom": -1.111, "band_gap_with_spin_orbit_eV": 0.0, "states_at_fermi_level_with_spin_orbit_per_eV_per_atom": 0.06, "dimensions_of_bonding": 3, "is_polar": true, "nearest_neighbours_Å": {"Cd–I": 2.78, "Na–I": 3.28, "K–I": 3.33}, "neighbours": {"K1": "7 I at 3.37 to 3.90 Å", "K2": "7 I at 3.33 to 3.68 Å", "Na": "7 I at 3.28 to 3.60 Å", "Cd": "4 I at 2.78 to 2.86 Å [CdI₄, with angles of 95 to 138°]", "I1 and I4": "1 Na at 3.29 to 3.34 Å, 2 I at 3.33 to 3.36 Å and 2 K at 3.61 to 3.68 Å", "I2": "1 Cd at 2.84 Å, 1 Na at 3.28 Å and 2 K at 3.37 and 3.48 Å", "I3": "1 Cd at 2.78 Å, 3 K (1 at 3.39, 1 at 3.47 and 1 at 3.49 Å) and 1 Na at 3.54 Å", "I5": "1 Cd at 2.86 Å, 2 K at 3.33 and 3.40 Å and 2 Na at 3.44 and 3.60 Å", "I6": "1 Cd at 2.79 Å, 3 K (1 at 3.42, 1 at 3.43 and 1 at 3.90 Å) and 1 Na at 3.55 Å"}, "lowest_mixture_of_other_formulas": [{"formula": "K3Cd2I7", "space_group": "Pmc2_1", "share_of_atoms": 0.6, "formation_energy_eV_per_atom": -1.202, "structure_is_by_analogy": true}, {"formula": "KI3", "space_group": "Pnma", "share_of_atoms": 0.2, "formation_energy_eV_per_atom": -0.867, "structure_is_by_analogy": true}, {"formula": "NaI", "space_group": "Fm-3m", "share_of_atoms": 0.2, "formation_energy_eV_per_atom": -1.472, "structure_is_from": "the Materials Project"}], "energy_above_that_mixture_meV_per_atom": 67}, "structure": {"cell": {"a": 6.683, "b": 7.856, "c": 8.962, "alpha": 75.24, "beta": 67.54, "gamma": 66.22}, "sites": [["K", "1a", 0, 0, 0], ["K", "1a", 0.5728, 0.307, 0.5477], ["Na", "1a", 0.2641, 0.2746, 0.2047], ["Cd", "1a", 0.6812, 0.6204, 0.8359], ["I", "1a", 0.0942, 0.9136, 0.3873], ["I", "1a", 0.2655, 0.5716, 0.8732], ["I", "1a", 0.5663, 0.9889, 0.8844], ["I", "1a", 0.5912, 0.9093, 0.3931], ["I", "1a", 0.7112, 0.4223, 0.1467], ["I", "1a", 1.0088, 0.3702, 0.6151]], "relaxed_in": "r²SCAN+rVV10", "before_relaxation": {"source": "a calculated one from the Alexandria database", "space_group": "P1", "cell": {"a": 6.741, "b": 8.252, "c": 9.631, "alpha": 73.89, "beta": 70.06, "gamma": 66.04}, "sites": [["K", "1a", 0, 0, 0], ["K", "1a", 0.4852, 0.4902, 0.548], ["Na", "1a", 0.293, 0.2201, 0.1802], ["Cd", "1a", 0.6841, 0.6082, 0.9008], ["I", "1a", 0.1147, 0.8964, 0.3734], ["I", "1a", 0.2683, 0.5638, 0.9243], ["I", "1a", 0.5745, 0.9811, 0.8745], ["I", "1a", 0.6126, 0.9037, 0.3729], ["I", "1a", 0.7477, 0.3884, 0.1795], ["I", "1a", 0.9736, 0.3901, 0.6796]]}}, "notes_on_the_results": {"notes": ["DFT reaches this structure both by itself and after a learned potential has taken the relaxation's first steps. No distortion of lower symmetry was looked for, except any that an order of spins or orbitals brings, so the crystal may be unstable against one.", "The crystal's relaxation moved far from the starting structure.", "Through its 7 I, Na shares an edge with 1 Cd, and corners with 2 Na and 3 Cd. Through its 4 I, Cd shares an edge with 1 Na, and corners with 3 Na. That count leaves out K.", "No lower state came from starting with parallel spins.", "In our runs, under 1% of the halogen-rich crystals that began from a measured structure were metals without moments. So the real crystal may distort, split its valences or take moments, and have a gap, though HSE06 seldom opened one in such a metal's own structure."], "on_the_method": {"known_error": "On compounds with a large volume per atom in our tests, it missed measured formation enthalpies by 0.06 eV per atom and volumes by 1.7% on average. Its competing phases and elements may have used any of our builds. Put on one zero, their energies agreed within 0.13 meV per atom in nine of ten, but about one magnetic run in fifty ended in another state."}}, "run_times": {"relaxation_and_ground_state": ["The learned potential PET-MAD, first guess at the structure, which DFT may not use (10 atoms): 12 s on 4 vCPUs (AMD EPYC).", "Our DFT code, r²SCAN+rVV10 single point, 5 runs (10 atoms): from 12 s (60 k-points, light settings) to 23 s (60 k-points, spin-polarised, light settings) on 16 vCPUs (Intel Xeon), summing to 82 s.", "Our DFT code, r²SCAN+rVV10 relaxation, 8 runs (10 atoms): from 32 s (48 k-points, spin-polarised, 2 steps) to 3.1 min (120 k-points, spin-polarised, 8 steps) on 16 vCPUs (Intel Xeon), summing to 16 min.", "Our DFT code, r²SCAN+rVV10 single point with band energies (10 atoms, 120 k-points, bands at 314 k-points): 41 s on 16 vCPUs (Intel Xeon).", "Our DFT code, r²SCAN+rVV10 single point with density of states (10 atoms, 60 k-points, 480-point k-mesh for the density of states): 45 s on 16 vCPUs (Intel Xeon).", "Our DFT code, r²SCAN+rVV10+SOC single point with density of states (10 atoms, 60 k-points, 480-point k-mesh for the density of states): 2.4 min on 16 vCPUs (Intel Xeon).", "Together these used 5.6 vCPU-hours."]}}